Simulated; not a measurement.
{"formula": "SrPdGeO5", "space_group": "C2/c", "property": "band gap under pressure", "method": {"name": "r²SCAN, from cells of slightly less and more volume with the shape and atoms relaxed, at 0 K", "program": "dft", "known_error": "In our tests of r²SCAN on nine mostly stiff crystals without moments, the gap's dE/d ln V was on average 1.0 eV from the measured one and its dE/dP 7 meV per GPa, though a soft crystal's error per GPa can be many times that."}, "caution": "Some of these results are doubtful; see the notes after them.", "values": {"gap_slope_with_pressure_meV_per_GPa": 10.4, "gap_slope_with_log_volume_eV": -1.16, "least_direct_gap_slope_with_log_volume_eV": -1.7, "hydrostatic_bulk_modulus_GPa": 111}, "structure": {"cell": {"a": 6.778, "b": 9.181, "c": 7.251, "beta": 115.08}, "sites": [["Sr", "4e", 0, 0.3393, 0.25], ["Pd", "4a", 0, 0, 0], ["Ge", "4e", 0, 0.6945, 0.25], ["O", "4e", 0, 0.0812, 0.25], ["O", "8f", 0.1043, 0.2027, 0.6073], ["O", "8f", 0.1908, 0.4269, 0.9285]], "relaxed_in": "r²SCAN", "starting_structure": "a calculated one from the Alexandria database"}, "ground_state": {"method": "r²SCAN", "program": "dft", "energy_above_hull_meV_per_atom": 32, "band_gap_eV": 0.18, "magnetic_order": "none"}, "notes_on_the_results": {"notes": ["With 1% less and more volume (steps of 0.01 in ln V), and the shape and atoms relaxed, the pressure changes by +1.14 and −1.08 GPa, which is a bulk modulus of 111 GPa. Each 1% of volume changes a by 0.50%, b by 0.17% and c by 0.45%, and the angles too.", "The r²SCAN gap changes by +11 meV when squeezed and by −12 meV when stretched, so dE/d ln V is −1.16 eV and dE/dP is 10.4 meV per GPa.", "The least direct gap changes by +17 meV when squeezed and by −17 meV when stretched, so its dE/d ln V is −1.70 eV and its dE/dP is 15.2 meV per GPa.", "Its elastic constants didn't settle whether the structure is mechanically stable, and these results are for it with its symmetry kept.", "The remaining notes are on the crystal's structure and ground state.", "In r²SCAN, a gap as narrow as this crystal's is often half the real one, or less."]}, "run_times": {"this_property": ["r²SCAN relaxation in a fixed cell, 7 runs (16 atoms, 192 k-points): from 8 s (1 step) to 21 s (4 steps) on 16 vCPUs (AMD EPYC), summing to 1.8 min.", "r²SCAN single point with band energies, 3 runs (16 atoms, 120 k-points, bands at 190 k-points): 16 to 21 s each on 16 vCPUs (AMD EPYC), summing to 55 s.", "Together these used 43 vCPU-minutes."]}}